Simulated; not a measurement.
{"title": "F₂ breaking the Si–Si dimer bond of (*O)₂(*SiH)SiH, on Si(100)-(2×1), with one H on each dimer atom", "sort": "cleavage of a dimer bond", "process": "chemical etching, by neutral molecules or atoms in a vacuum, with no ions, light or solvent", "equation": "(*O)₂(*SiH)SiH + F₂(g) → (*O)₂SiHF + *SiHF", "notation": "A star marks an atom that is bound to the rest of the solid, a dot a dangling bond, and (g) one molecule or atom in the gas.", "surface": "Si(100)-(2×1), with one H on each dimer atom. An O atom was put into each of two of the reacting atom's bonds to the solid.", "molecules": ["F₂, fluorine"], "series": [{"series": "A molecule breaks one of a surface atom's bonds (the proton's relay: none; the surface: Si(100)-(2×1), with one H on each dimer atom; the site: 1; the bond: to *SiH (a dimer bond); the atom's end groups: H; the atom's bonds to the solid: 3; the O atoms in its back bonds: 2)", "what_changes": "the etchant", "here": "F₂"}, {"series": "A molecule breaks one of a surface atom's bonds (the etchant: F₂; the proton's relay: none; the surface: Si(100)-(2×1), with one H on each dimer atom; the site: 1; the atom's end groups: H; the atom's bonds to the solid: 3; the O atoms in its back bonds: 2; the kind of bond: one to the solid)", "what_changes": "the bond", "here": "to *SiH (a dimer bond)"}, {"series": "A molecule breaks one of a surface atom's bonds (the etchant: F₂; the proton's relay: none; the surface: Si(100)-(2×1), with one H on each dimer atom; the site: 1; the bond: to *SiH (a dimer bond); the atom's end groups: H; the atom's bonds to the solid: 3)", "what_changes": "the O atoms in its back bonds", "here": "2"}], "method": {"slab": "The slab was cut from the bulk crystal, with 7 atomic layers and an H-capped back. The lowest 2 layers and their H are held. For this record DFT relaxed all but the 32 held atoms of the slab's 82 (Si₅₆H₂₄O₂), in a periodic cell of 10.87 by 10.87 Å at 90° (1.18 nm²) that is 25 Å high.", "dft": "Plane-wave PAW DFT, with a cutoff of 570 eV (around which the plane waves fade out), a 2×2 mesh of k-points shifted from Γ by 0.5 and 0.5 of a step, Gaussian smearing of 0.01 eV and a dipole correction. Each gas is one molecule in a box, at the same cutoff. Structures were converged on r²SCAN+rVV10's own forces, to 0.03 eV/Å unless a doubt says otherwise, by our optimiser, in which a learned potential only chooses the next point. Each energy is then a single point with a search for lower electronic states, magnetic ones included. The values in HSE06-D3(BJ), rev-vdW-DF2, RPBE and ωB97M-V are such single points on r²SCAN+rVV10's structures, and not those methods' own minima or saddles. RPBE has no dispersion term, so can put a state that dispersion binds, as it does a large adsorbed molecule, far too high.", "search": "Paths were searched with the potential PET-MAD (PET-MAD-S 1.6, learned from r²SCAN without spin), with D3(BJ) added. From 1 choice of reacting atoms it relaxed 80 poses with the bonds half made, tried to climb from 16 of them to saddles, and drove the bonds from 26 other starts, and found 0 paths. A path, or another reaction altogether, may exist. Beside those counts, a second search from 33 new starts, with another learned potential, offered DFT no further path. Paths that begin after some other reaction were refused. That was so for 18 of the first search's tries, so another reaction may come first. Products with no other broken bond were also sought from every side of the bond. In a further try DFT led the etchant to the bond along 2 open lines, which PET-MAD had helped to choose. On a line, one of the etchant's atoms was held near points 0.2 Å apart while the rest relaxed roughly, and was then let go. Saddles were sought freely from the humps of any line that ended as asked. Of 2 starts, none gave the step's new bonds with no other change, and 2 took the etchant to another atom or bond.", "zero_point_terms": "They are harmonic, from the vibrations of 11 atoms at and around the reacting bonds, with all the others held.", "warnings": "The optimiser's points go through the program's interface for dynamics, which can warn of a trajectory's energy whenever the search jumps to an unrelated structure. A real change of electronic state at a given structure shows against its single point, and is then listed as a doubt."}, "known_errors": ["Where 17 saddles from the same search were set against experiments, mostly for small molecules on silicon and metals, r²SCAN+rVV10's energy from the gas was off by 0.38 eV on average (70% of their mean size), and too low in 16. Against seven measured activation energies of eliminations from silanes, halodisilanes and germanes in the gas, r²SCAN+rVV10 with zero-point terms was off by 0.18 eV on average (8%), and missed our mark on the changes between like reactions (0.28 eV off, or about 100% of their mean size). On those molecules ωB97M-V (7%) and CCSD(T) (5%) met our marks. The highest step of one atom's removal didn't predict the measured activation energies of eight whole etches of Si and SiO₂, and missed our mark. Three of those, all by halogens or their atoms, had a stage for which no path to a stable product was found, and the other five were off by 0.8 eV on average (about 80%).", "In a random 44 steps with a whole barrier, a harder search from another seed moved that by a mean 0.04 eV (3%), and lowered no highest saddle by over 0.05 eV, but in two it found only a barrier 0.3 or 0.5 eV (5 or 48%) higher. Of eight with a partial or stray path, it lowered one by 1.05 eV (75% of those barriers' mean). Of 11 with no barrier, it gave a saddle in one. ", "Energies are electronic ones, extrapolated to no smearing, with no zero-point, thermal or entropy terms and no spin–orbit coupling. They hold for this slab and coverage, and the slab's size wasn't varied for this case."], "doubts": ["In this step both of the molecule's halves form new bonds. A step in which one atom is taken and the rest escapes as a radical wasn't searched, and may be easier.", "This is the flat monohydride, whereas a wafer that was last cleaned in HF is rougher and richer in H."], "reacting_bonds": {"mechanism_searched": "The reacting Si atom gains F, and the Si atom from which it parts gains F.", "where_the_product's_search_began": "directly", "bonds_to_form": ["Si49–F83", "Si52–F84"], "bonds_to_break": ["F83–F84", "Si49–Si52"]}, "outcome": "No path for this step was found, so the barrier is unknown. The search ended thus: “The search with the potential found no path.” The product is the lowest that a separate search with the potential found, relaxed by DFT. That was the first search's, and a lower one was then found.", "values": [{"quantity": "barrier", "definition": "No path was found.", "eV": null}, {"quantity": "reaction energy", "definition": "The energy of the surface after the step less that of the reactants apart. It's negative where the step releases energy.", "eV": {"r²SCAN+rVV10": -8.72, "HSE06-D3(BJ)": -8.51, "rev-vdW-DF2": -8.3, "RPBE": -7.76, "ωB97M-V": -8.83}, "agreement": "The slab's 4 methods with dispersion agree on the sign, and span 0.53 eV, or 6% of r²SCAN+rVV10's value. RPBE, without dispersion, has the same sign as r²SCAN+rVV10.", "zero_point_term_to_add_eV": {"r²SCAN+rVV10": 0.1}}, {"quantity": "reaction energy to the lowest product found", "definition": "The same equation's energy, to the lowest product of a separate search over sites and conformers, which a learned potential proposed and DFT relaxed. No path to that product was calculated. This case's series take this value. Its route or site: directly. In it Si49 is bonded to H73, F83, O81 and O82; Si52 is bonded to H76, F84, Si43 and Si44; F83 is bonded to Si49; F84 is bonded to Si52.", "eV": {"r²SCAN+rVV10": -8.77, "HSE06-D3(BJ)": -8.57, "rev-vdW-DF2": -8.36, "RPBE": -7.82, "ωB97M-V": -8.9}, "agreement": "The slab's 4 methods with dispersion agree on the sign, and span 0.54 eV, or 6% of r²SCAN+rVV10's value. RPBE, without dispersion, has the same sign as r²SCAN+rVV10."}], "states": {"about": "All of these are r²SCAN+rVV10's, unless a key names another method. An atom's number is its place in the cell, and a bonded neighbour is any atom within about 1.3 times the sum of the covalent radii, which at a saddle can be a mere contact. Energies count from the surface before the step, with any arriving gas far away. Stiff vibrations are the harmonic ones above 1300 cm⁻¹, of the atoms around the reacting bonds alone. Bader's charges are left out where their basins were doubtful, and on a slab with covalent bonds between like atoms, where their signs can mislead. Löwdin's are on another scale, and are too positive by the electrons that their orbitals miss, as their mean shows. A slab's gap and edges are those of the whole thin slab at its k-points, surface states and underside included, so they aren't the material's own. Those points omit Γ, so they can overstate even the slab's gap, and serve only to compare states. Where a molecule has no bound empty level, its LUMO is a state of its box. The dipole is the whole cell's, and is positive where its positive end is on top.", "in_order": [{"state": "the surface before the step", "is": "a minimum", "lengths_Å": {"Si49–Si52": 2.4}, "stiff_vibrations_per_cm": [2149, 2225], "bonded_neighbours_Å": {"Si49": "H73 1.48, O81 1.62, O82 1.62, Si52 2.40", "Si52": "H76 1.49, Si44 2.36, Si43 2.36, Si49 2.40"}, "loewdin_charges_e": {"Si49": 1.2, "Si52": 0.05, "mean of all atoms": 0.04}, "gap_eV": {"r²SCAN+rVV10": 1.77, "HSE06-D3(BJ)": 2.23}, "band_edges_from_the_vacuum_eV": {"r²SCAN+rVV10": {"highest_filled": -5.24, "lowest_empty": -3.47}, "HSE06-D3(BJ)": {"highest_filled": -5.51, "lowest_empty": -3.28}}, "dipole_e_Å": 0.0}, {"state": "the arriving gas", "is": "a molecule of F₂", "lengths_Å": {"F83–F84": 1.4}, "bonded_neighbours_Å": {"F83": "F84 1.40", "F84": "F83 1.40"}, "loewdin_charges_e": {"F83": 0.02, "F84": 0.02, "mean of all atoms": 0.02}, "homo_lumo_gap_eV": {"r²SCAN+rVV10": 4.73, "HSE06-D3(BJ)": 7.19}}, {"state": "the surface after the step", "is": "a minimum", "energy_eV": -8.72, "lengths_Å": {"Si49–F83": 1.57, "Si52–F84": 1.61, "F83–F84": 2.79, "Si49–Si52": 4.46}, "stiff_vibrations_per_cm": [2157, 2294], "bonded_neighbours_Å": {"Si49": "H73 1.47, F83 1.57, O81 1.61, O82 1.61", "Si52": "H76 1.49, F84 1.61, Si43 2.35, Si44 2.35", "F83": "Si49 1.57", "F84": "Si52 1.61"}, "loewdin_charges_e": {"Si49": 1.68, "Si52": 0.82, "F83": -0.47, "F84": -0.47, "mean of all atoms": 0.04}, "gap_eV": {"r²SCAN+rVV10": 1.8, "HSE06-D3(BJ)": 2.25}, "band_edges_from_the_vacuum_eV": {"r²SCAN+rVV10": {"highest_filled": -5.61, "lowest_empty": -3.81}, "HSE06-D3(BJ)": {"highest_filled": -5.89, "lowest_empty": -3.63}}, "dipole_e_Å": -0.2}]}, "structures": {"about": "Positions in Å of the reacting groups and the atoms that hold them, with the vacuum along +z. The minima and saddles are r²SCAN+rVV10's. The slab is periodic in its plane, so two bonded atoms may be printed a cell apart.", "the surface before the step": "Si43 4.00 1.43 13.75; Si44 6.72 4.16 13.75; Si49 3.45 4.71 15.72; Si52 5.07 3.08 15.05; H73 3.36 4.79 17.20; H76 5.67 2.49 16.28; O81 1.96 4.42 15.13; O82 3.73 6.19 15.13", "the surface after the step": "Si43 4.01 1.41 13.75; Si44 6.76 4.14 13.74; Si49 2.49 5.82 15.91; Si52 5.51 2.65 15.06; H73 2.02 7.19 16.17; H76 6.48 1.72 15.71; O81 1.36 4.94 15.17; O82 3.74 5.79 14.89; F83 2.86 5.18 17.30; F84 4.73 3.38 16.25"}, "run_times": ["relaxations with the learned potential PET-MAD and D3(BJ) (82 atoms): 89 s on 8 vCPUs (AMD EPYC).", "r²SCAN+rVV10 relaxation, with the learned potential PET-MAD choosing the steps, 6 runs (82 to 84 atoms): 31 to 193 s each on 16 vCPUs (AMD EPYC, Intel Xeon).", "r²SCAN+rVV10 single point, with a search for lower electronic states, 8 runs (82 to 84 atoms): 45 to 322 s each on 16 vCPUs (AMD EPYC, Intel Xeon).", "search for the step's paths with the learned potential PET-MAD and D3(BJ), 2 runs (84 atoms): 838 to 2,726 s each on 16 vCPUs (AMD EPYC).", "starts for a second search with the learned potential PET-MAD and D3(BJ), 2 runs (84 atoms): 199 to 314 s each on 8 vCPUs (AMD EPYC, Intel Xeon).", "searches for saddles and their ends with a learned potential, and not DFT, 2 runs (84 atoms): 134 to 211 s each on one shared H100.", "search for the lowest product with the learned potential PET-MAD and D3(BJ) (84 atoms): 161 s on 16 vCPUs (AMD EPYC).", "r²SCAN+rVV10 relaxation of a molecule in the DFT code, with the learned potential PET-MAD choosing the steps (2 atoms): 16 s on 8 vCPUs (AMD EPYC).", "r²SCAN+rVV10 single point of a molecule in the DFT code, with a search for lower electronic states (2 atoms): 18 s on 8 vCPUs (AMD EPYC).", "rev-vdW-DF2 single point of a molecule in the DFT code, with a search for lower electronic states (2 atoms): 8 s on 8 vCPUs (AMD EPYC).", "RPBE single point of a molecule in the DFT code, with a search for lower electronic states (2 atoms): 5 s on 8 vCPUs (AMD EPYC).", "HSE06-D3(BJ) single point of a molecule in the DFT code, with a search for lower electronic states (2 atoms): 14 s on 8 vCPUs (AMD EPYC).", "ωB97M-V single point of a molecule in the DFT code, with a search for lower electronic states (2 atoms): 33 s on 8 vCPUs (AMD EPYC).", "rev-vdW-DF2 single point, with a search for lower electronic states, 4 runs (82 to 84 atoms): 57 to 120 s each on 16 vCPUs (Intel Xeon, Intel Xeon 6975P-C).", "RPBE single point, with a search for lower electronic states, 4 runs (82 to 84 atoms): 58 to 81 s each on 16 vCPUs (AMD EPYC 9755, Intel Xeon, Intel Xeon 6975P-C).", "HSE06-D3(BJ) single point, with a search for lower electronic states, 4 runs (82 to 84 atoms): 261 to 886 s each on 16 vCPUs (AMD EPYC, Intel Xeon).", "ωB97M-V single point, with a search for lower electronic states, 4 runs (82 to 84 atoms): 855 to 1,159 s each on 16 vCPUs (AMD EPYC, Intel Xeon).", "r²SCAN+rVV10 force constants by finite differences in the DFT code, 4 runs (82 to 84 atoms): 673 to 1,051 s each on 16 vCPUs (AMD EPYC 9755).", "r²SCAN+rVV10 force constants by finite differences in the DFT code (2 atoms): 20 s on 8 vCPUs (AMD EPYC).", "r²SCAN+rVV10 search for saddles and their ends in the DFT code, with the learned potential PET-MAD choosing the steps (84 atoms): 659 s on 16 vCPUs (AMD EPYC 9755).", "search for open lines to the bond with the learned potential PET-MAD and D3(BJ) (84 atoms): 466 s on 16 vCPUs (AMD EPYC).", "r²SCAN+rVV10 search for a direct attack in the DFT code, with the learned potential PET-MAD choosing the steps, 2 runs (84 atoms): 178 to 237 s each on 16 vCPUs (AMD EPYC, Intel Xeon).", "search for an intact product with the learned potential PET-MAD and D3(BJ) (84 atoms): 481 s on 16 vCPUs (AMD EPYC)."]}